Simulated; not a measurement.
{"series": "Guests put into the same voids of amorphous Ru₅₀Ta₅₀, in which only the guest changes", "guest": "Ge", "host": "amorphous Ru₅₀Ta₅₀", "what": "One extra Ge atom, put in turn into each cell's roomiest void and the roomiest that lies 4.5 Å or more from that, and the lowest way that was found out of the place in which it comes to rest. That can be the site of a host atom, which it has pushed away. These are single hops, often uphill or with neighbours moving too, and not a path across the film.", "method": "Plane-wave PAW DFT in our DFT code, in neutral cells at the host's own lattice, with a Gaussian smearing of 0.1 eV and no vibrational terms. r²SCAN relaxed the atoms to about 0.025 eV/Å, and ran climbing-image elastic bands to 0.06, at the one k-point (¼, ¼, ¼) and without the program's default test that a top has only one unstable direction. Its energies are single points with a search for lower electronic states, on a shifted 2×2×2 mesh, with a smooth cutoff centred on 510 eV, and are extrapolated to no smearing. PBEsol and RPBE have the same structures, scaled to the host's volume in that functional, with no relaxation or search of their own, so a very low barrier can come out negative. They start from r²SCAN's state, or for a foreign guest from V to Ni afresh, with a moment on it.", "search": "The learned potential PET-MAD-S 1.6 let the guest fall, up to six times, to any lower state that it found within 2 Å or behind a barrier under 0.3 eV. It then pulled it in up to 16 directions until it rested in a well 2 Å or more away, and relaxed up to six of those paths. r²SCAN ran up to four of the lowest. From r²SCAN's start, another learned potential then made bands to up to 32 points around the guest, and r²SCAN ran up to three of the lowest. Where r²SCAN met a lower start, both searches proposed again from there, for up to six rounds in all. r²SCAN's lowest band from the last start that moves the guest 1.8 Å or more is given, with any that ends in a well preferred.", "definitions": "The solution energy is the cell's with the guest, less the host's and that of an atom of the guest's element. Where the host relaxed to a lower state once the guest was taken out, that state is the reference (host_settled_by_eV). The barrier is the path's top over its start, and the top over the element is the sum of those two. Any settling of the glass along the path counts in its top and end. An element's reference is its crystal, relaxed in each functional: diamond-type Ge. A rate is (kT/h) exp(−barrier/kT), with that prefactor assumed, for a guest that is already at the start. It ignores the hop back, and so is no rate of diffusion. Neighbours lie within 0.45 Å of the sum of the two covalent radii. Charges and volumes are Bader's, and are null where the program warned of unstable basins at or beside the guest, and for Be, whose charges proved erratic. Moments are Hirshfeld's, and in a host that is otherwise no magnet a small one on the cell alone may be an artefact. atoms_near lists those within 3.6 Å of the guest, by their x, y and z from it in Å. band is at the one k-point, and gives each image's distance of the guest from its start in Å, and its energy in eV. Of the other bands, an unfinished one was usually stopped as too high, so its top is no saddle, and one to no well ends under 0.05 eV below its top. band's_warnings are the program's own codes. estimated_change_at_a_relaxed_volume_eV comes from the pressures and the bulk modulus, and isn't included in any value.", "lab_check": "This missed its check. In 16 scored cases in glasses of metals alone, the main method's mean barrier was on average 48% from the measured activation energy of diffusion (Hahn et al., 1987; Dörner and Mehrer, 1991; Sharma et al., 1994; Faupel et al., 2003; Rigoni et al., 2024), and too low in all, where our mark was 20%. So these single hops' barriers and rates shouldn't be taken for those of long-range diffusion. Changes between guests in one glass were off by a mean of 0.18 eV, or 65% of their measured size, and 8 of the 8 over 0.3 eV had the right sign. Ag's mean barrier in CuZr was 32% over a doubtful measurement that we had set aside beforehand. No solution energy was checked.", "known_errors": "Sites differ, so in nitrides and carbides a case's mean solution energy has a standard error of about 0.24 eV (34% of its typical size), and its mean barrier one of 0.23 eV (18%). In other hosts those are 0.16 eV (26%) and 0.18 eV (16%). A missed path leaves a barrier too high, and a missed site leaves a solution energy too high and usually its barrier too low. A settling of the glass that no run exposed counts as binding, and leaves a solution energy too low. The later rounds of the search lowered the first round's top by over 0.1 eV in 161 of 791 voids. In 5% of hops the motion across the top is chiefly the host's, so the barrier of the guest's own step may differ. In 15 cases, a search twice as hard from another seed moved 90 solution energies by a mean of 0.24 eV (31% of their mean size): 22 down and 14 up by over 0.1 eV, and at worst by 2.0. It moved 88 barriers by a mean of 0.29 eV (22% of their mean size): 22 down and 24 up by over 0.1 eV, and at worst by 2.5. It moved those 15 cases' mean barriers by a mean of 0.16 eV (12% of their mean size). Going from the one k-point to the mesh moved 1309 barriers of voids and vacancies by a mean of 0.05 eV (5% of their mean size), and a 3×3×3 mesh then moved 16 voids' barriers by a mean of 0.02 eV (1% of their mean size). VASP's r²SCAN, on the same structures, differed from 23 barriers by a mean of 0.005 eV (0.5% of their mean size). The test of a top's order left 13 voids' barriers unchanged, 12 of them in metallic glasses. Three more, in trial cells of nitrides, gave no comparison, as the repeat found a lower start. No larger cell was tried.", "the_host": {"cells": "3 periodic cells with no surface, chosen from four or five for a low energy and no strong Bragg peak, though so small a cell can be partly ordered or demixed. Learned potentials quenched them from the melt (NEP89, under 1 GPa, at about 9 K/ps; PET-MAD-S 1.6 at about 60 and 70 K/ps). The learned PET-MAD-S 1.6 annealed each briefly and kept whichever of 550 or more local disturbances, swaps of unlike atoms among them, lowered it, and r²SCAN relaxed it to about zero stress. Such a glass can still settle further, and a deposited film can be more porous, less pure or crystalline.", "atoms_in_a_cell": {"Ru": 50, "Ta": 50}, "in_r²SCAN_without_spin": {"density_g_cm3": 14.5, "one_cell's_rough_bulk_modulus_GPa": 250, "states_at_the_Fermi_level_per_eV_and_atom": 0.72, "mean_Bader_charges_e": {"Ru": -1.0, "Ta": 1.0}}}, "over_the_voids": {"solution_energy_eV": {"count": 6, "mean": {"r²SCAN": -0.38, "PBEsol": -0.51, "RPBE": -0.3}, "r²SCAN's_range": [-0.87, 0.1], "r²SCAN's_standard_error": 0.18, "methods'_agreement_beyond_0.05_eV": {"on_each_member's_sign": {"agree": 4, "disagree": 1, "too_close_to_tell": 1}, "on_each_pair's_order": {"agree": 13, "disagree": 0, "too_close_to_tell": 2}}}, "barrier_eV": {"count": 6, "mean": {"r²SCAN": 1.32, "PBEsol": 1.3, "RPBE": 1.2}, "r²SCAN's_range": [0.52, 1.89], "r²SCAN's_standard_error": 0.23, "methods'_agreement_beyond_0.05_eV": {"on_each_member's_sign": {"agree": 6, "disagree": 0}, "on_each_pair's_order": {"agree": 13, "disagree": 0, "too_close_to_tell": 2}}}, "top_over_the_element_eV": {"count": 6, "mean": {"r²SCAN": 0.94, "PBEsol": 0.79, "RPBE": 0.9}, "r²SCAN's_range": [0.32, 1.64], "r²SCAN's_standard_error": 0.19, "methods'_agreement_beyond_0.05_eV": {"on_each_member's_sign": {"agree": 6, "disagree": 0}, "on_each_pair's_order": {"agree": 15, "disagree": 0}}}}, "voids": [{"cell": 1, "solution_energy_eV": {"r²SCAN": -0.87, "PBEsol": -0.97, "RPBE": -0.75}, "barrier_eV": {"r²SCAN": 1.74, "PBEsol": 1.64, "RPBE": 1.52}, "top_over_the_element_eV": {"r²SCAN": 0.87, "PBEsol": 0.67, "RPBE": 0.78}, "end_over_start_eV": {"r²SCAN": 1.24, "PBEsol": 1.28, "RPBE": 1.16}, "log10_of_the_hop's_rate_per_s": {"100 °C": {"r²SCAN": -10.6, "PBEsol": -9.2, "RPBE": -7.7, "spread": 2.9}, "400 °C": {"r²SCAN": 0.1, "PBEsol": 0.9, "RPBE": 1.7, "spread": 1.6}}, "in_r²SCAN": {"start's_distance_from_the_void_Å": 0.9, "at_the_start": {"neighbours": {"Ru": {"count": 6, "shortest_Å": 2.36, "mean_Å": 2.64}, "Ta": {"count": 5, "shortest_Å": 2.5, "mean_Å": 2.78}}, "charge_e": -0.43, "volume_Å³": 14.3, "moment_μB": 0.0, "atoms_near": "Ru 1.65 -1.60 0.53; Ta -1.14 1.77 -1.36; Ru -2.45 -0.84 0.13; Ru -1.46 1.35 1.75; Ru 1.37 0.61 2.18; Ta -0.59 -1.19 2.31; Ru -0.94 -1.11 -2.28; Ta 1.35 -0.08 -2.50; Ta 0.53 2.71 0.78; Ru 2.43 1.41 -0.75; Ta -0.69 -2.94 -0.17"}, "host_atoms_displaced_over_1_Å_at_the_start": {}, "rise_in_the_cell's_pressure_on_insertion_GPa": 2.13, "estimated_change_at_a_relaxed_volume_eV": {"solution_energy": -0.09, "barrier": -0.07}, "at_the_top": {"neighbours": {"Ru": {"count": 3, "shortest_Å": 2.44, "mean_Å": 2.56}, "Ta": {"count": 5, "shortest_Å": 2.64, "mean_Å": 2.85}}, "charge_e": -0.39, "volume_Å³": 16.6, "moment_μB": 0.0, "atoms_near": "Ru -0.97 -2.24 -0.02; Ru 0.47 0.26 2.43; Ta 2.03 1.60 0.51; Ta 1.33 0.77 -2.15; Ta -2.57 0.82 -0.26; Ru -1.42 -0.44 -2.32; Ta 0.96 -2.21 1.86; Ta -0.67 3.03 0.87; Ru -1.04 2.45 -1.96; Ru -2.00 1.29 2.37; Ta -1.99 -1.42 2.32; Ru 0.65 -2.26 -2.45; Ru 2.99 -0.50 1.71"}, "moving_most_across_the_top": "the guest", "at_the_end": {"neighbours": {"Ru": {"count": 3, "shortest_Å": 2.32, "mean_Å": 2.51}, "Ta": {"count": 6, "shortest_Å": 2.59, "mean_Å": 2.74}}, "charge_e": -0.67, "volume_Å³": 15.8, "moment_μB": 0.0}, "jump_Å": 2.41, "neighbours_left_behind": 6, "other_atoms_that_moved_over_1_Å": ["Ru 1.6"], "band": [[0.0, 0.0], [0.1, 0.17], [0.2, 0.41], [0.4, 0.48], [0.9, 1.0], [1.5, 1.59], [1.9, 1.73], [2.1, 1.61], [2.3, 1.26], [2.4, 1.16]], "other_bands'_tops_eV": ["1.73", "2.21 (unfinished)", "2.22 (unfinished)", "2.33 (unfinished)"], "moved_with_spin": false, "rise_in_the_cell's_pressure_from_start_to_top_GPa": 0.71}}, {"cell": 1, "solution_energy_eV": {"r²SCAN": -0.11, "PBEsol": -0.36, "RPBE": -0.1}, "barrier_eV": {"r²SCAN": 1.75, "PBEsol": 1.9, "RPBE": 1.73}, "top_over_the_element_eV": {"r²SCAN": 1.64, "PBEsol": 1.54, "RPBE": 1.63}, "end_over_start_eV": {"r²SCAN": 1.52, "PBEsol": 1.74, "RPBE": 1.57}, "log10_of_the_hop's_rate_per_s": {"100 °C": {"r²SCAN": -10.8, "PBEsol": -12.8, "RPBE": -10.4, "spread": 2.4}, "400 °C": {"r²SCAN": 0.0, "PBEsol": -1.1, "RPBE": 0.2, "spread": 1.3}}, "in_r²SCAN": {"start's_distance_from_the_void_Å": 0.5, "at_the_start": {"neighbours": {"Ru": {"count": 5, "shortest_Å": 2.38, "mean_Å": 2.49}, "Ta": {"count": 4, "shortest_Å": 2.55, "mean_Å": 2.68}}, "charge_e": -0.43, "volume_Å³": 13.8, "moment_μB": 0.0, "atoms_near": "Ru -1.81 -1.42 -0.58; Ru 1.26 -1.49 1.47; Ru -0.42 0.33 -2.44; Ru -0.17 1.11 2.25; Ta 2.41 0.81 0.18; Ta -2.11 1.42 0.28; Ru 0.16 2.60 -0.24; Ta 0.68 -2.23 -1.34; Ta -1.31 -1.52 2.11; Ru 2.37 -0.20 -2.52"}, "host_atoms_displaced_over_1_Å_at_the_start": {}, "rise_in_the_cell's_pressure_on_insertion_GPa": 2.29, "estimated_change_at_a_relaxed_volume_eV": {"solution_energy": -0.1, "barrier": -0.06}, "at_the_top": {"neighbours": {"Ru": {"count": 4, "shortest_Å": 2.35, "mean_Å": 2.5}, "Ta": {"count": 4, "shortest_Å": 2.52, "mean_Å": 2.69}}, "charge_e": -0.39, "volume_Å³": 15.3, "moment_μB": 0.0, "atoms_near": "Ru -1.47 -0.14 1.83; Ru -0.88 1.73 -1.50; Ru 2.09 -0.13 1.38; Ta 2.01 -1.06 -1.09; Ru 0.40 -2.62 0.33; Ta -2.58 -0.26 -0.74; Ta 0.29 2.03 1.78; Ta 1.73 1.96 -1.08; Ru -2.54 2.21 1.00; Ta 0.45 -2.12 2.83"}, "moving_most_across_the_top": "the guest", "at_the_end": {"neighbours": {"Ru": {"count": 4, "shortest_Å": 2.34, "mean_Å": 2.48}, "Ta": {"count": 5, "shortest_Å": 2.49, "mean_Å": 2.71}}, "charge_e": -0.56, "volume_Å³": 14.7, "moment_μB": 0.0}, "jump_Å": 2.91, "neighbours_left_behind": 5, "other_atoms_that_moved_over_1_Å": ["Ru 1.1", "Ta 1.0"], "band": [[0.0, 0.0], [0.9, 0.38], [1.6, 1.01], [2.0, 1.68], [1.0, 1.07], [1.1, 1.12], [2.0, 1.11], [2.7, 1.52], [2.9, 1.52]], "band's_warnings": ["neb_end_point"], "other_bands'_tops_eV": ["2.13", "2.15", "2.16", "2.28 (unfinished)", "2.51 (unfinished)"], "moved_with_spin": false, "rise_in_the_cell's_pressure_from_start_to_top_GPa": 0.61}}, {"cell": 2, "took_the_site_of_a_host_atom": "Ta", "solution_energy_eV": {"r²SCAN": -0.87, "PBEsol": -1.0, "RPBE": -0.73}, "barrier_eV": {"r²SCAN": 1.89, "PBEsol": 1.9, "RPBE": 1.69}, "top_over_the_element_eV": {"r²SCAN": 1.02, "PBEsol": 0.9, "RPBE": 0.96}, "end_over_start_eV": {"r²SCAN": -0.01, "PBEsol": 0.01, "RPBE": 0.02}, "log10_of_the_hop's_rate_per_s": {"100 °C": {"r²SCAN": -12.6, "PBEsol": -12.8, "RPBE": -9.9, "spread": 2.9}, "400 °C": {"r²SCAN": -1.0, "PBEsol": -1.1, "RPBE": 0.5, "spread": 1.6}}, "in_r²SCAN": {"start's_distance_from_the_void_Å": 1.7, "at_the_start": {"neighbours": {"Ru": {"count": 4, "shortest_Å": 2.53, "mean_Å": 2.64}, "Ta": {"count": 6, "shortest_Å": 2.68, "mean_Å": 2.85}}, "charge_e": -0.5, "volume_Å³": 16.3, "moment_μB": 0.0, "atoms_near": "Ru -1.49 0.62 1.95; Ru 1.93 -1.65 0.21; Ru 0.62 2.23 1.13; Ta -2.63 -0.42 -0.23; Ta 2.26 1.04 -1.03; Ta 0.92 -1.30 -2.27; Ru -0.89 0.36 -2.72; Ta -0.97 -1.94 2.00; Ta 1.30 0.14 2.69; Ta -0.07 2.54 -1.63; Ru -1.65 3.06 0.52"}, "host_atoms_displaced_over_1_Å_at_the_start": {"Ru": 1, "Ta": 2}, "rise_in_the_cell's_pressure_on_insertion_GPa": 2.39, "estimated_change_at_a_relaxed_volume_eV": {"solution_energy": -0.13, "barrier": -0.13}, "at_the_top": {"neighbours": {"Ru": {"count": 3, "shortest_Å": 2.35, "mean_Å": 2.58}, "Ta": {"count": 3, "shortest_Å": 2.59, "mean_Å": 2.62}}, "charge_e": -0.46, "volume_Å³": 17.4, "moment_μB": 0.0, "atoms_near": "Ru 1.25 1.99 0.01; Ru -2.49 0.23 0.01; Ta -0.51 -2.34 0.98; Ta 1.96 -0.24 1.67; Ta -1.51 -1.04 -1.94; Ru -1.08 2.62 -0.60; Ru 0.14 1.68 2.72; Ru 2.43 -1.90 -0.99; Ta 2.67 0.62 -2.01; Ta 0.37 2.11 -2.79"}, "moving_most_across_the_top": "the guest", "at_the_end": {"neighbours": {"Ru": {"count": 4, "shortest_Å": 2.49, "mean_Å": 2.6}, "Ta": {"count": 6, "shortest_Å": 2.67, "mean_Å": 2.8}}, "charge_e": -0.66, "volume_Å³": 16.1, "moment_μB": 0.0}, "jump_Å": 2.5, "neighbours_left_behind": 5, "other_atoms_that_moved_over_1_Å": ["Ru 2.4", "Ta 1.8"], "band": [[0.0, 0.0], [0.3, 0.23], [0.4, 0.87], [0.4, 1.29], [0.6, 1.6], [1.3, 1.91], [2.1, 1.43], [2.4, 0.75], [2.5, 0.25], [2.5, 0.11]], "other_bands'_tops_eV": ["1.91", "3.00", "3.00 (unfinished)", "3.00 (unfinished)", "4.24 (unfinished)"], "moved_with_spin": false, "rise_in_the_cell's_pressure_from_start_to_top_GPa": 1.07}}, {"cell": 2, "solution_energy_eV": {"r²SCAN": -0.02, "PBEsol": -0.13, "RPBE": 0.06}, "barrier_eV": {"r²SCAN": 1.2, "PBEsol": 1.14, "RPBE": 1.09}, "top_over_the_element_eV": {"r²SCAN": 1.18, "PBEsol": 1.01, "RPBE": 1.15}, "end_over_start_eV": {"r²SCAN": 0.68, "PBEsol": 0.65, "RPBE": 0.63}, "log10_of_the_hop's_rate_per_s": {"100 °C": {"r²SCAN": -3.3, "PBEsol": -2.5, "RPBE": -1.8, "spread": 1.5}, "400 °C": {"r²SCAN": 4.2, "PBEsol": 4.6, "RPBE": 5.0, "spread": 0.8}}, "in_r²SCAN": {"start's_distance_from_the_void_Å": 1.0, "at_the_start": {"neighbours": {"Ru": {"count": 4, "shortest_Å": 2.46, "mean_Å": 2.53}, "Ta": {"count": 6, "shortest_Å": 2.51, "mean_Å": 2.75}}, "charge_e": -0.65, "volume_Å³": 14.7, "moment_μB": 0.0, "atoms_near": "Ru -0.63 2.07 -1.18; Ru -0.71 -2.29 -0.63; Ta -1.34 -0.87 1.93; Ru 1.55 -0.06 1.98; Ta 2.05 1.12 -1.03; Ru 2.12 -1.54 -0.54; Ta -0.32 -0.67 -2.62; Ta -2.69 0.21 -0.64; Ta 0.33 2.40 1.38; Ta 0.76 -2.72 1.36; Ru -2.48 2.10 1.22"}, "host_atoms_displaced_over_1_Å_at_the_start": {}, "rise_in_the_cell's_pressure_on_insertion_GPa": 2.31, "estimated_change_at_a_relaxed_volume_eV": {"solution_energy": -0.12, "barrier": -0.05}, "at_the_top": {"neighbours": {"Ru": {"count": 3, "shortest_Å": 2.41, "mean_Å": 2.54}, "Ta": {"count": 5, "shortest_Å": 2.54, "mean_Å": 2.72}}, "charge_e": -0.47, "volume_Å³": 15.6, "moment_μB": 0.0, "atoms_near": "Ru -0.22 2.40 -0.01; Ta 0.53 -1.72 -1.80; Ru -0.10 -2.45 0.67; Ta -2.53 0.50 0.38; Ta 2.30 1.30 0.14; Ta -0.77 -0.55 2.49; Ru 2.37 -1.17 0.42; Ta -1.22 1.79 -2.26; Ru -1.93 -0.56 -2.42; Ru 1.74 0.31 2.93; Ru 2.70 0.01 -2.18"}, "moving_most_across_the_top": "the guest", "at_the_end": {"neighbours": {"Ru": {"count": 3, "shortest_Å": 2.4, "mean_Å": 2.54}, "Ta": {"count": 6, "shortest_Å": 2.45, "mean_Å": 2.7}}, "charge_e": -0.75, "volume_Å³": 16.1, "moment_μB": 0.0}, "jump_Å": 2.42, "neighbours_left_behind": 6, "other_atoms_that_moved_over_1_Å": ["Ta 1.6", "Ru 1.5", "Ru 1.0"], "band": [[0.0, 0.0], [0.0, 0.19], [0.1, 0.46], [0.2, 0.48], [0.6, 0.84], [1.1, 1.19], [1.6, 1.03], [1.8, 0.76], [1.9, 0.83], [2.2, 0.79], [2.4, 0.76]], "other_bands'_tops_eV": ["1.19", "1.19", "1.19", "1.58 (unfinished)", "1.77 (unfinished)"], "moved_with_spin": false, "rise_in_the_cell's_pressure_from_start_to_top_GPa": 0.44}}, {"cell": 3, "solution_energy_eV": {"r²SCAN": 0.1, "PBEsol": -0.03, "RPBE": 0.11}, "barrier_eV": {"r²SCAN": 0.52, "PBEsol": 0.52, "RPBE": 0.47}, "top_over_the_element_eV": {"r²SCAN": 0.62, "PBEsol": 0.49, "RPBE": 0.58}, "end_over_start_eV": {"r²SCAN": -0.4, "PBEsol": -0.37, "RPBE": -0.34}, "log10_of_the_hop's_rate_per_s": {"100 °C": {"r²SCAN": 5.8, "PBEsol": 5.9, "RPBE": 6.5, "spread": 0.7}, "400 °C": {"r²SCAN": 9.2, "PBEsol": 9.3, "RPBE": 9.6, "spread": 0.4}}, "in_r²SCAN": {"start's_distance_from_the_void_Å": 0.4, "at_the_start": {"neighbours": {"Ru": {"count": 3, "shortest_Å": 2.49, "mean_Å": 2.67}, "Ta": {"count": 7, "shortest_Å": 2.54, "mean_Å": 2.74}}, "charge_e": -0.82, "volume_Å³": 16.2, "moment_μB": 0.0, "atoms_near": "Ru -0.92 -1.61 -1.67; Ru -1.70 1.85 0.25; Ta 1.77 -1.75 -0.50; Ta -0.13 1.16 2.27; Ta 0.01 1.67 -2.06; Ta -2.10 -1.07 1.30; Ta 2.58 0.63 0.76; Ta 0.50 -1.77 2.35; Ta -2.66 0.13 -1.36; Ru 0.95 2.82 0.32; Ru -0.54 -3.42 0.42; Ta 1.09 -0.95 -3.18"}, "host_atoms_displaced_over_1_Å_at_the_start": {"Ta": 1}, "rise_in_the_cell's_pressure_on_insertion_GPa": 2.75, "estimated_change_at_a_relaxed_volume_eV": {"solution_energy": -0.15, "barrier": 0.0}, "at_the_top": {"neighbours": {"Ru": {"count": 3, "shortest_Å": 2.53, "mean_Å": 2.73}, "Ta": {"count": 6, "shortest_Å": 2.43, "mean_Å": 2.74}}, "charge_e": -0.75, "volume_Å³": 16.6, "moment_μB": 0.0, "atoms_near": "Ta -1.12 1.35 -1.68; Ta 0.78 -2.27 0.49; Ru 0.26 2.34 0.91; Ta 2.09 0.10 1.56; Ta -0.70 0.37 2.63; Ru -2.37 1.22 0.83; Ta 0.27 -1.39 -2.47; Ru -1.68 -2.12 -0.96; Ta 2.96 -0.65 -1.40; Ru 1.64 1.12 -2.74; Ta -3.46 -0.45 -0.79; Ta -2.59 -1.71 1.81"}, "moving_most_across_the_top": "the guest", "at_the_end": {"neighbours": {"Ru": {"count": 2, "shortest_Å": 2.48, "mean_Å": 2.5}, "Ta": {"count": 6, "shortest_Å": 2.5, "mean_Å": 2.65}}, "charge_e": -0.91, "volume_Å³": 16.5, "moment_μB": 0.0}, "jump_Å": 2.38, "neighbours_left_behind": 6, "other_atoms_that_moved_over_1_Å": [], "band": [[0.0, 0.0], [0.1, 0.07], [0.3, 0.15], [0.5, 0.29], [0.8, 0.45], [1.1, 0.59], [1.5, 0.44], [1.9, -0.05], [2.2, -0.3], [2.4, -0.37]], "other_bands'_tops_eV": ["0.59", "0.59", "1.50 (unfinished)", "1.52 (unfinished)"], "moved_with_spin": false, "rise_in_the_cell's_pressure_from_start_to_top_GPa": 0.04}}, {"cell": 3, "solution_energy_eV": {"r²SCAN": -0.49, "PBEsol": -0.58, "RPBE": -0.41}, "barrier_eV": {"r²SCAN": 0.8}, "top_over_the_element_eV": {"r²SCAN": 0.32, "PBEsol": 0.11, "RPBE": 0.28}, "end_over_start_eV": {"r²SCAN": 0.29, "PBEsol": 0.15, "RPBE": 0.22}, "log10_of_the_hop's_rate_per_s": {"100 °C": {"r²SCAN": 2.0, "PBEsol": 3.6, "RPBE": 3.6, "spread": 1.6}, "400 °C": {"r²SCAN": 7.1, "PBEsol": 8.0, "RPBE": 8.0, "spread": 0.9}}, "in_r²SCAN": {"start's_distance_from_the_void_Å": 0.4, "at_the_start": {"neighbours": {"Ru": {"count": 5, "shortest_Å": 2.34, "mean_Å": 2.57}, "Ta": {"count": 5, "shortest_Å": 2.55, "mean_Å": 2.82}}, "charge_e": -0.32, "volume_Å³": 14.1, "moment_μB": 0.0, "atoms_near": "Ru 1.77 -1.47 0.44; Ru -1.42 1.09 1.61; Ru -1.37 0.09 -2.06; Ru 1.84 0.44 -1.69; Ta -0.26 2.48 -0.56; Ta -0.50 -2.24 -1.28; Ta 0.46 -0.33 2.65; Ru -0.64 -2.68 1.35; Ta 2.50 1.66 0.65; Ta -3.05 -0.59 -0.21"}, "host_atoms_displaced_over_1_Å_at_the_start": {}, "rise_in_the_cell's_pressure_on_insertion_GPa": 2.26, "estimated_change_at_a_relaxed_volume_eV": {"solution_energy": -0.1, "barrier": 0.0}, "at_the_top": {"neighbours": {"Ru": {"count": 5, "shortest_Å": 2.35, "mean_Å": 2.58}, "Ta": {"count": 3, "shortest_Å": 2.57, "mean_Å": 2.74}}, "charge_e": -0.2, "volume_Å³": 14.9, "moment_μB": 0.0, "atoms_near": "Ru 2.20 0.53 -0.64; Ru -2.34 -0.17 -0.60; Ru 1.48 -1.50 1.43; Ta -0.27 2.40 0.86; Ta -0.94 -2.40 0.31; Ru -1.23 0.47 2.43; Ru 0.36 1.95 -1.98; Ta 1.29 -0.76 -2.67; Ru -1.14 -1.97 -2.48; Ta 2.47 1.60 1.92; Ta -2.12 2.49 -1.30"}, "moving_most_across_the_top": "the guest", "at_the_end": {"neighbours": {"Ru": {"count": 4, "shortest_Å": 2.48, "mean_Å": 2.52}, "Ta": {"count": 5, "shortest_Å": 2.64, "mean_Å": 2.73}}, "charge_e": -0.49, "volume_Å³": 15.1, "moment_μB": 0.0}, "jump_Å": 2.34, "neighbours_left_behind": 6, "other_atoms_that_moved_over_1_Å": ["Ru 1.7", "Ta 1.1"], "band": [[0.0, 0.0], [0.2, 0.1], [0.4, 0.23], [0.8, 0.5], [1.2], [1.8, 0.42], [2.2, 0.24], [2.3, 0.1]], "other_bands'_tops_eV": ["0.69", "0.78", "1.39 (unfinished)", "1.39 (unfinished)", "2.16 (unfinished)"], "moved_with_spin": false, "rise_in_the_cell's_pressure_from_start_to_top_GPa": 0.01}}], "run_times": ["a search for paths on the learned potential PET-MAD-S 1.6 (101 atoms): 2,810 s on 16 vCPUs (AMD EPYC).", "r²SCAN relaxations and elastic bands in our DFT code, for a guest in a void, 16 runs (101 atoms): 41 to 176 s each on one H100.", "searches for saddles and their ends with a learned potential, and not DFT, 7 runs (101 atoms): 72 to 141 s each on one shared H100.", "searches for lower electronic states, and single points in r²SCAN, PBEsol and RPBE, in our DFT code, 6 runs (101 atoms): 147 to 184 s each on one H100.", "a search for paths on the learned potential PET-MAD-S 1.6, 3 runs (101 atoms): 1,697 to 2,462 s each on 4 vCPUs (AMD EPYC, Intel Xeon).", "r²SCAN relaxation of an element's crystal in our DFT code (2 atoms): 7 s on 8 vCPUs (AMD EPYC).", "PBEsol relaxation of an element's crystal in our DFT code (2 atoms): 6 s on 8 vCPUs (AMD EPYC).", "RPBE relaxation of an element's crystal in our DFT code (2 atoms): 7 s on 8 vCPUs (AMD EPYC).", "searches for lower electronic states, and single points in r²SCAN, PBEsol and RPBE, in our DFT code, 3 runs (100 atoms): 46 to 56 s each on one H200."]}